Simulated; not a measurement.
{"formula": "BiMnO(PO4)", "space_group": "P2_1/c", "property": "magnetic ordering temperature, exchange couplings and magnons", "method": {"name": "r²SCAN+U (U = 1.7 eV on Mn) fit to collinear orders' energies, with a classical Monte Carlo", "program": "The DFT code and UppASD 6.0.2", "known_error": "On oxides and fluorides with a U it was mostly too low, and came within a quarter of the measured ordering temperature for 7 of 9 in our first test but only 1 of 11 in a second, where it gave 0.1 to 2 times the measured one, and it was far too high for a ferromagnetic iodide."}, "notes": ["The couplings are from the energies of collinear orders, with the relaxed crystal held. 18 runs were made, in cells of up to 64 atoms. The k-meshes have 12 to 24 points.", "The magnons are from linear spin-wave theory without anisotropy.", "The Curie–Weiss temperature is much rougher than an ordering temperature, and can have the wrong sign where couplings compete.", "A coupling's neighbours are the number of such pairs that an atom of its first site has, on average.", "With the same couplings, quantum spins S would have mean-field and Curie–Weiss temperatures (S + 1)/S times as large as these classical ones.", "With a U the couplings and magnons may still be too strong. Classical spins order too low, which can hide that in the temperature.", "The values leave out spin–orbit coupling.", "The remaining notes are on the crystal's structure and ground state.", "In our tests on oxides of divalent Mn or Ni, the gap in r²SCAN with a U was mostly too narrow, by up to 1.8 eV.", "With spin–orbit coupling a gap in r²SCAN+U is usually too narrow, so it needn't be nearer the real one than the gap without.", "r²SCAN+U can choose the wrong magnetic order, or give one to a crystal that really has none."], "caution": "The crystal's structure or ground state is in some doubt; see the notes after the results.", "values": {"neel_temperature_K": 7.1, "mean_field_temperature_K": 11, "curie_weiss_temperature_K": -7.7, "model_keeps_the_order": true, "magnon_bandwidth_meV": 1.5, "fastest_magnon_speed_km_per_s": 0.76, "slowest_magnon_speed_km_per_s": 0.28, "mean_spins_with_what_they_induce_μB": {"Mn": 5.0}, "chief_couplings": [{"pair": "Mn–Mn", "distance_Å": 3.38, "neighbours": 1, "spins": "parallel", "J_meV": 0.66}, {"pair": "Mn–Mn", "distance_Å": 5.28, "neighbours": 2, "spins": "parallel", "J_meV": -0.01}, {"pair": "Mn–Mn", "distance_Å": 5.37, "neighbours": 2, "spins": "opposed", "J_meV": -0.14}, {"pair": "Mn–Mn", "distance_Å": 5.42, "neighbours": 1, "spins": "parallel", "J_meV": 0.01}, {"pair": "Mn–Mn", "distance_Å": 5.68, "neighbours": 1, "spins": "opposed", "J_meV": -0.93}, {"pair": "Mn–Mn", "distance_Å": 5.83, "neighbours": 2, "spins": "parallel", "J_meV": -0.1}, {"pair": "Mn–Mn", "distance_Å": 5.93, "neighbours": 1, "spins": "opposed", "J_meV": -0.57}, {"pair": "Mn–Mn", "distance_Å": 6.42, "neighbours": 2, "spins": "opposed", "J_meV": -0.33}, {"pair": "Mn–Mn", "distance_Å": 7.24, "neighbours": 2, "spins": "opposed", "J_meV": 0.01}, {"pair": "Mn–Mn", "distance_Å": 7.49, "neighbours": 2, "spins": "opposed", "J_meV": -0.01}]}, "structure": {"cell": {"a": 5.369, "b": 11.37, "c": 7.635, "beta": 112.28}, "sites": [["Bi", "4e", 0.0643, 0.0969, 0.1861], ["Mn", "4e", 0.4432, 0.0897, 0.8119], ["P", "4e", 0.1867, 0.6501, 0.9795], ["O", "4e", 0.1199, 0.172, 0.5989], ["O", "4e", 0.2347, 0.0232, 0.9852], ["O", "4e", 0.27, 0.5784, 0.838], ["O", "4e", 0.271, 0.5823, 0.1676], ["O", "4e", 0.3178, 0.7269, 0.5079]], "relaxed_in": "r²SCAN+U (U = 1.7 eV on Mn)", "starting_structure": "a measured one from the Crystallography Open Database"}, "ground_state": {"method": "r²SCAN+U", "program": "dft", "energy_above_hull_meV_per_atom": 0, "magnetic_order": "antiferromagnetic"}, "notes_on_the_results": {"notes": ["They are fitted to E = −Σ J e·e over pairs of unit vectors, so a positive J favours parallel spins. There are 10 couplings, out to 7.5 Å, which take in those of longer bonds. The fit has no separate term for one bond within that reach. The fit misses the energies by 0.00 meV per spin, where those energies span 2.8 meV per spin.", "All of one atom's couplings add up to: Mn +2.85 meV. In such a sum each counts as positive where it favours this order. In the model, parallel spins lie 2.4 meV per spin above this order, with the structure held.", "In the model this order is stable against every small turn, so no spiral, canting or other order lies lower.", "The remaining notes are on the crystal's structure and ground state.", "The ground state's band edges weren't searched for again with spin–orbit coupling, so its gap with that may be too wide."]}, "run_times": {"this_property": ["r²SCAN+U single point, 18 runs (spin-polarised): from 24 s (32 atoms, 24 k-points) to 68 s (64 atoms, 12 k-points) on 16 vCPUs (AMD EPYC), summing to 13 min.", "UppASD, classical Heisenberg Monte Carlo temperature scan with the model's ground state and spin waves (8 spins and 64 couplings per cell, supercells of some thousands of spins): 29 s on 16 vCPUs (AMD EPYC).", "Together these used 3.7 vCPU-hours."]}}